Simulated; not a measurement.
{"step": "Ti(N(CH3)2)3(Cp)* → Ti(N(CH3)2)2(Cp)* + N(CH3)2*", "covered_by": "Cl*, 16 in the cell, or 8.8 a nm²", "abbreviations": {"Cp": "cyclopentadienyl, C5H5"}, "face": "C54-TiSi₂(111)", "about": "Part of a network of reactions for the thermal atomic layer deposition of TiSi2 on itself. The slab was cut from the crystal at rev-vdW-DF2's lattice (a = 4.805, b = 8.267, c = 8.541 Å), and is 6.9 Å thick, with its lowest 42% of atoms held and Si outermost. In rev-vdW-DF2 it had the lowest surface energy of 26 endings of 9 low-index faces that aren't polar, each in its smallest cell, at chemical potentials midway between those of the film's equilibria with its two neighbouring solids. In rev-vdW-DF2's tests of this slab with Cl, CO and an adatom, a finer k-mesh than the energies' moved an energy of adsorption by up to 0.01 eV (1.1%), a wider cell (where the site was the same) by 0.006 eV (0.5%), and more held layers by 0.04 eV (3.5%), where the percentages are of those energies' mean size. The film is taken to be this form of the crystal, though it may grow in another, or be amorphous.", "method": "Plane-wave PAW DFT in our DFT code. rev-vdW-DF2 made the structures and vibrations, from starts that learned potentials proposed, and r²SCAN+rVV10, optB88-vdW and RPBE are single points on those structures. optB88-vdW is close kin to rev-vdW-DF2, so their agreement shows little. RPBE has no dispersion, so it binds large fragments too weakly, to the slab and to each other. A star marks what is adsorbed. Energies are electronic, with no zero-point energy unless they say so. PET-MAD ran with D3 dispersion. The slab is Ti32Si64, with its lowest 40 atoms held, in a cell of 1.82 nm² by 27.5 Å, with a dipole correction. Its k-mesh is 2×2 shifted for structures and 2×2 shifted for energies, which are extrapolated from a Gaussian smearing of 0.2 eV. Each energy had a search for lower electronic states. rev-vdW-DF2's also tested for a magnet, and the other methods have spin only where it found one. In a bond or a structure the slab's atoms are marked (s) and the layer's (l), and z is from the slab's highest atom under the layer alone. Atoms count as bonded within 1.22 times the sum of their covalent radii plus 0.1 Å, and hollows of different stacking aren't told apart. Wavenumbers are with the slab held still, so by the reduced mass the stretch of a bond to one of its atoms is too low, by up to about half where that atom is much the lighter. The layer is held still too, so the stretch of a heavy atom's bond to one of its light atoms can be several times too low. The layer's copies are spectators, and whatever the equation names is added to them. Every structure has that same count, which stay whole on the slab but are arranged anew, and its energy is taken against the layer alone, as its own search arranged it, which needn't be the lowest way. What is added can squeeze the spectators into the rest of a small cell, which can cost more than on a wide face at this coverage. Only a metal atom that is added, bare or in a complex, may bond to spectators, and not if one of its ligands is their like. Any other bond to one counts as another species, and so as another step. Whether such a layer would form, or last at a process's temperature, isn't tested here. Each reactant and product is at its lowest found, in a cell of its own with the whole layer. But Ti(N(CH3)2)3(Cp)* was sought by landing the free molecule, so a lower form may lie behind a barrier. A path may pass through such a form, and the values still count from the given one.", "the_layer_alone_in_rev-vdW-DF2": {"copies_by_their_bonds": {"Cl to 1 Si": 6, "Cl to 1 Si and 1 Ti": 6, "Cl to 2 Ti": 2, "Cl to 1 Si and 2 Ti": 2}, "it_rebuilds_the_face": "It moves atoms of the slab by up to about 1.2 Å."}, "search": "The learned potential PET-MAD began 18 scans and 40 guesses with the bonds half made, tried tops in 64 further arrangements of the spectators, and refined the lowest. DFT tried 2 of its lowest paths, and a lower one may exist. Moves between sites, of the spectators too, are taken to be faster than the step.", "known_errors": ["Against 15 barriers of small molecules on Ru, Rh, Ir and NiAl, derived from measurements (three are those of functionals that match molecular beams, one of them RPBE), the mean absolute error was 0.41 eV (46% of the mean size) in rev-vdW-DF2, 0.50 (55%) in r²SCAN+rVV10, 0.35 (39%) in optB88-vdW and 0.16 (18%) in RPBE. On average rev-vdW-DF2 put the 7 from the gas 0.56 eV (77%) too low, the 5 splittings on the surface 0.29 eV (31%) too low and the 3 recombinations 0.28 eV (22%) too high. In rev-vdW-DF2, 29 differences between them of over 0.2 eV (0.87 on average) were 58% off, and 86% had the right sign. So rev-vdW-DF2 missed our pass mark (0.2 eV and 25%, with differences under 50% off and 85% right in sign). RPBE met it. Trends between faces are barely tested. No measured case had a halogen, a precursor or a large ligand, or was on Mo or a silicide.", "In all 26 whole reactions that were checked against tabulated enthalpies (of metal halides, carbonyls and RuO₄), all four methods put the way from the gaseous precursor to the film too far uphill, by a mean 1.6 to 1.9 eV a molecule (47% to 57% of the mean size). Their spread doesn't show this error, and how it's shared among the steps is unknown.", "That check is of clean faces. Among spectators only two values were checked, water's binding among O on Ru and CO's barrier to burning among O on Rh (with 0.44 of a layer, against the measured 0.5), and the mean absolute error was 0.18 eV (20% of the mean size) in rev-vdW-DF2, 0.33 (37%) in r²SCAN+rVV10, 0.18 (21%) in optB88-vdW and 0.27 (30%) in RPBE. These are too few for a pass.", "A lower arrangement may exist. A fragment that is no step's reactant has seldom had such a start.", "Of 161 random states and tops on covered faces, a search twice as long from another seed found one lower by over 0.1 eV for 29 (18%), by 1.12 eV at most, and only a higher one for 25. It found one for 1 of the 2 that had none.", "In 14 random cases with no spin in the narrower cells, VASP's r²SCAN+rVV10 gave the saddles' heights over their two ends within 0.008 eV of this program's on average (1.0% of their mean size), and 0.04 eV at worst."], "outcome": "The top is a saddle that was converged on DFT's forces, with a negative curvature along its mode. DFT relaxations from its two sides gave the structures before and after it. Those could stop at 0.05 eV/Å, so either may be a shelf and no true minimum.", "top_above_the_reactants_eV": {"covered": {"r²SCAN+rVV10": 0.85, "optB88-vdW": 0.99, "RPBE": 2.51}, "clean": {"rev-vdW-DF2": 0.73, "r²SCAN+rVV10": 0.8, "optB88-vdW": 0.76, "RPBE": 0.64}}, "top_above_the_free_molecule_eV": {"covered": {"r²SCAN+rVV10": 0.07, "optB88-vdW": -0.04, "RPBE": 2.87, "signs": "differ"}, "clean": {"rev-vdW-DF2": -0.51, "r²SCAN+rVV10": -0.55, "optB88-vdW": -0.62, "RPBE": 1.12}}, "rise_of_the_top_from_the_clean_face_eV": {"r²SCAN+rVV10": 0.62, "optB88-vdW": 0.58, "RPBE": 1.75, "signs": "agree"}, "rates": {"about": "By transition-state theory, at kT/h over the highest in free energy of the top and the two sides, with no tunnelling, diffusion or count of equivalent paths. Where two fragments meet, a constant is per site, and is to be multiplied by both coverages. The adsorbate's atoms vibrate harmonically on a rigid slab, with imaginary modes and those under 50 cm⁻¹ raised to that, which understates the entropy of what is loosely bound. They leave out the layer's own vibrations and the entropy of its arrangements. The products apart have no energy here, so no rise to them is counted.", "°C": [200, 300, 400], "forward": {"rev-vdW-DF2_zero_point_change_to_the_top_eV": 0.08, "rev-vdW-DF2_prefactor_over_the_top_at_300_°C_per_s": "4.0e+10", "log10_rate_constant_per_s": {"rev-vdW-DF2": [0.0, 1.8, 3.1], "r²SCAN+rVV10": [0.7, 2.4, 3.6], "optB88-vdW": [-0.7, 1.2, 2.5], "RPBE": [-16.9, -12.1, -8.8], "range": [17.6, 14.5, 12.4], "range_without_RPBE": [1.4, 1.2, 1.1]}}, "from_the_gas": {"about": "Of an ideal gas that is trapped at every collision, and then either leaves or takes this step, on 15 sites a nm². It assumes a free way to where the path begins, which may be a ready hole in the layer, so the real chance may be orders of magnitude lower.", "collisions_per_site_and_s_at_10_Pa": [5200.0, 4700.0, 4300.0], "log10_chance_per_collision_if_the_way_in_is_free": {"rev-vdW-DF2": [-11.2, -10.6, -10.2], "r²SCAN+rVV10": [-10.3, -9.9, -9.6], "optB88-vdW": [-9.1, -8.9, -8.7], "RPBE": [-40.2, -34.6, -30.6], "range": [31.1, 25.7, 21.9], "range_without_RPBE": [2.1, 1.7, 1.5]}}}, "in_rev-vdW-DF2": {"apart": {"Ti(N(CH3)2)3(Cp)*": "it lies clear of the slab"}, "along_the_path": {"before": {"eV_against_the_top_on_the_structures_mesh": -0.14, "parting_Ti1–N6_Å": 2.38, "bonded": "N to 1 Si"}, "top": {"eV_against_the_top_on_the_structures_mesh": 0.0, "parting_Ti1–N6_Å": 2.96, "bonded": "N to 1 Si"}, "after": {"eV_against_the_top_on_the_structures_mesh": -0.38, "parting_Ti1–N6_Å": 4.08, "bonded": "N to 1 Si"}}, "at_the_top": {"bonds_to_the_slab_Å": {"N6–Si(s)": [1.81]}, "own_bonds_Å": {"C2–N6": 1.48, "Ti1–C7": 2.61, "N6–C7": 1.46, "Ti1–N15": 1.93, "C11–N15": 1.46, "N15–C16": 1.46, "Ti1–N24": 1.91, "C20–N24": 1.46, "N24–C25": 1.47, "Ti1–C29": 2.35, "Ti1–C31": 2.35, "C29–C31": 1.42, "Ti1–C33": 2.4, "C31–C33": 1.42, "Ti1–C35": 2.38, "C33–C35": 1.41, "Ti1–C37": 2.36, "C29–C37": 1.42, "C35–C37": 1.42}, "bader_charge_e": 0.09, "bader_charges_e": {"Ti1": 1.82, "C2": 0.32, "N6": -1.39, "C7": 0.24, "C11": 0.34, "N15": -1.08, "C16": 0.33, "C20": 0.34, "N24": -1.06, "C25": 0.29, "C29": -0.12, "C31": -0.14, "C33": -0.11, "C35": -0.14}, "work_function_eV": {"the_layer_alone": 5.46, "with_it": 3.74}, "wavenumbers_cm-1": "68i 38 43 50 58 80 87 101 116 131 137 162 170 187 198 203 209 220 226 238 244 253 277 285 291 300 314 336 347 368 382 396 408 555 559 573 597 601 808 817 820 831 836 901 906 910 914 943 1009 1019 1022 1026 1034 1043 1055 1057 1060 1067 1086 1096 1104 1113 1120 1132 1168 1184 1223 1225 1253 1364 1367 1369 1378 1384 1396 1407 1410 1413 1415 1424 1425 1429 1434 1435 1437 1443 1446 1449 1454 1457 1487 2813 2833 2873 2879 2895 2899 2914 2919 2937 2939 2948 2954 2996 3013 3034 3042 3066 3067 3127 3138 3153 3155 3164", "to_the_nearest_spectators_Å": ["H3–Cl(l) 2.78", "H5–Cl(l) 2.80", "H34–Cl(l) 2.81"], "structure_Å": "Ti1 0.00 0.00 4.31; C2 3.00 -0.19 2.45; H3 3.79 -0.33 1.69; H4 3.10 -1.02 3.17; H5 3.22 0.75 2.96; N6 1.65 -0.19 1.86; C7 0.80 -1.32 2.21; H8 0.74 -2.13 1.45; H9 1.18 -1.81 3.12; H10 -0.26 -1.01 2.31; C11 0.67 -2.12 6.35; H12 0.80 -1.86 7.42; H13 -0.39 -2.35 6.18; H14 1.27 -3.03 6.15; N15 1.11 -1.01 5.51; C16 2.48 -0.65 5.87; H17 2.85 0.20 5.27; H18 2.55 -0.38 6.94; H19 3.16 -1.50 5.70; C20 -3.10 -0.41 4.64; H21 -3.18 0.61 5.03; H22 -3.66 -0.46 3.69; H23 -3.59 -1.09 5.36; N24 -1.72 -0.82 4.44; C25 -1.71 -2.23 4.03; H26 -2.25 -2.36 3.07; H27 -0.69 -2.63 3.90; H28 -2.21 -2.85 4.79; C29 0.49 1.83 5.70; H30 1.03 1.66 6.62; C31 -0.92 1.77 5.54; H32 -1.63 1.56 6.33; C33 -1.23 2.06 4.18; H34 -2.21 2.09 3.72; C35 -0.01 2.24 3.49; H36 0.10 2.44 2.43; C37 1.05 2.11 4.43; H38 2.11 2.19 4.20; Si(s) 1.45 0.60 0.25; Cl(l) 6.37 -1.25 2.12; Cl(l) 5.59 2.02 2.17; Cl(l) -3.41 4.07 2.12"}}, "notes": ["Ti(N(CH3)2)3(Cp)* is bound differently on the clean face (N to 1 Si), so the two faces' values are of unlike states.", "In RPBE the reactant lies above the free molecule at this structure, so barriers and rates from that state mean little there."], "doubts": ["The barrier to getting through the layer from the gas has no estimate here, and may be what limits this step.", "Some of these results are doubtful; see the notes after them."], "notes_on_the_results": {"doubts": ["Ti(N(CH3)2)3(Cp)*, with the layer, moves an atom of the slab by about 1.81 Å, so it doesn't simply lie on the face as that was cut.", "In rev-vdW-DF2 1 of 4 starts of Ti(N(CH3)2)3(Cp)* didn't stay as they were. The lowest of those moved an atom of the surface by 1.9 Å, 0.11 eV above the given state.", "The top, with the layer, moves an atom of the slab by about 1.49 Å, so it doesn't simply lie on the face as that was cut."]}, "run_times": ["a search for a fragment's layers with the learned potential PET-MAD (128 atoms): 3,250 s on 16 vCPUs (AMD EPYC).", "anneals by molecular dynamics, and relaxations with a learned potential, and not DFT (112 atoms): 88 s on one shared H100.", "relaxations with a learned potential, and not DFT (112 atoms): 1 s on one shared H100.", "rev-vdW-DF2 relaxation of a slab in our DFT code, 5 runs (112 atoms): 82 to 225 s each on 16 vCPUs (AMD EPYC, Intel Xeon).", "rev-vdW-DF2 single point on a slab in our DFT code, with a search for lower electronic states, 4 runs (112 to 150 atoms): 35 to 310 s each on 16 vCPUs (AMD EPYC, Intel Xeon).", "a search for a fragment's poses with the learned potential PET-MAD (134 atoms): 1,696 s on 16 vCPUs (AMD EPYC).", "a search for a step's saddles with the learned potential PET-MAD, 2 runs (134 to 150 atoms): 3,873 to 4,069 s each on 16 vCPUs (AMD EPYC, Intel Xeon).", "a search for a fragment's poses among spectators with the learned potential PET-MAD (150 atoms): 2,071 s on 16 vCPUs (AMD EPYC).", "rev-vdW-DF2 search for a saddle and its ends in our DFT code, with the learned potential PET-MAD choosing the steps (150 atoms): 1,266 s on 16 vCPUs (AMD EPYC).", "r²SCAN+rVV10 single point on a slab in our DFT code, with a search for lower electronic states, 2 runs (112 to 150 atoms): 102 to 145 s each on 16 vCPUs (AMD EPYC).", "optB88-vdW single point on a slab in our DFT code, with a search for lower electronic states, 2 runs (112 to 150 atoms): 68 to 84 s each on 16 vCPUs (AMD EPYC, Intel Xeon).", "RPBE single point on a slab in our DFT code, with a search for lower electronic states, 2 runs (112 to 150 atoms): 30 to 60 s each on 16 vCPUs (AMD EPYC, Intel Xeon).", "rev-vdW-DF2 force constants of an adsorbate by finite differences in our DFT code, 7 runs (150 atoms): 738 to 1,371 s each on 16 vCPUs (AMD EPYC, Intel Xeon)."]}